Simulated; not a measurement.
{"formula": "Ba6CeO8", "space_group": "Fm-3m", "property": "lattice thermal conductivity", "of": {"temperature_K": 600}, "method": {"name": "the phonons' Boltzmann equation with three-phonon, four-phonon and isotope scattering, and wave-like tunnelling between branches, on forces from r²SCAN", "program": "The DFT code, phono3py 4.13 and FourPhonon 1.3, with our own scripts for the force constants", "known_error": "In our tests near 300 K, some in PBEsol, crystals that were too anharmonic for this method or had imaginary modes came out at 0.3 to 4 times the measured value."}, "notes": ["The crystal is taken as perfectly ordered, and any mixing of its elements on one kind of site, as in a solid solution, would usually lower the conductivity, and greatly if their masses differ widely.", "Wavevectors q are in the reciprocal axes of the conventional cell.", "The remaining notes are on the crystal's structure and ground state.", "The gap in r²SCAN is typically 20 to 30% too narrow, by our tests."], "caution": "Some of these results are doubtful; see the notes after them.", "structure": {"cell": {"a": 10.917}, "sites": [["Ba", "24d", 0, 0.25, 0.25], ["Ce", "4a", 0, 0, 0], ["O", "8c", 0.25, 0.25, 0.25], ["O", "24e", 0.2093, 0, 0]], "relaxed_in": "r²SCAN", "starting_structure": "a calculated one from the Alexandria database"}, "values": {"conductivity_W_per_m_K": null}, "ground_state": {"method": "r²SCAN", "program": "dft", "energy_above_hull_meV_per_atom": 21, "magnetic_order": "none"}, "notes_on_the_results": {"notes": ["The conductivity isn't settled, since at 600 K the calculated widths of its phonons are on average 15.8% of their frequencies, counting none as over 100%, and we trust this perturbation theory only up to 8%. The fitted force constants give no imaginary phonon.", "The solution itself came to 1.02 W/(m K), as a mean over directions. That and the figures below may be far off, and count as no values. In our tests, crystals that were too anharmonic mostly came out at 0.4 to 0.9 times their measured conductivities, but CuI at 4 times. The force constants were fitted to the forces in 42 randomly displaced supercells, with Born charges found by perturbation theory with r²SCAN.", "The heat capacity is 1.87 MJ/(m³ K). In displacements as large as classical thermal motion's, the cubic forces are 25% of the harmonic ones. The strongest bonds set that figure, which says little of a loosely held atom. Over all the modes, most of which carry little heat, the phonons' widths are on average 15.8% of their frequencies. Four-phonon collisions make 23% of the scattering of those that carry the heat.", "Half of the heat is carried by phonons below 51 cm⁻¹, and nine tenths below 330, in a spectrum that reaches 505 and whose widest gap runs from 450 to 504. Half is carried by free paths of over 2.4 nm, in modes that hold 1.9% of the heat capacity. Half is carried by phonons that are faster than 2.4 km/s, and half by those that live longer than 1.4 ps. These medians follow whichever modes still carry the heat, so more scattering can raise them.", "By frequency, in steps of 50 cm⁻¹ from zero, the shares of the heat are 46, 23, 8, 4, 3, 3, 5 and 5%, with 3% above 400. By branch, counted from the lowest at each wavevector, the first 6 carry 12, 21, 8, 6, 3 and 12%, and the other 39 together 37%.", "These are the 8 modes with the largest shares of the heat on this mesh of 729 wavevectors, each with its number of equivalent wavevectors, its frequency, speed and lifetime, and their joint share: branch 2 at q = (2/9, 2/9, 0), ×12, 24 cm⁻¹, 2.5 km/s, 22 ps, 6.4%; branch 1 at q = (2/9, 0, 0), ×6, 17 cm⁻¹, 2.4 km/s, 32 ps, 5.5%; branch 2 at q = (2/9, 0, 0), ×6, 17 cm⁻¹, 2.4 km/s, 32 ps, 5.5%; branch 1 at q = (1/9, 1/9, 1/9), ×8, 15 cm⁻¹, 2.4 km/s, 14 ps, 3.5%; branch 2 at q = (1/9, 1/9, 1/9), ×8, 15 cm⁻¹, 2.4 km/s, 14 ps, 3.5%; branch 6 at q = (1/3, 1/9, 1/9), ×24, 51 cm⁻¹, 4.0 km/s, 2.2 ps, 3.2%; branch 6 at q = (2/9, 2/9, 0), ×12, 44 cm⁻¹, 4.1 km/s, 3.4 ps, 2.9%; branch 2 at q = (1/3, 1/9, 1/9), ×24, 28 cm⁻¹, 2.3 km/s, 4.9 ps, 2.4%. The modes nearest Γ also stand for the longer waves that the mesh misses, so their shares, and those of the lowest frequencies, depend on the mesh. The four-phonon rates are sampled at random, so the lifetime and share of a mode that is scattered mostly that way can be far off.", "It would be 28% higher without four-phonon scattering, the same with one isotope of each element, and the same by relaxation times. Tunnelling between modes gives 42% of it, or 0.43 W/(m K), which is left out of the shares of the heat above. Our own correction for the longest sound waves, which phono3py's mesh samples poorly, gives 6% of the conductivity. In grains of 100 nm, whose walls scatter every phonon, it is 0.95 W/(m K), or 93% as much. That includes 0.43 W/(m K) of tunnelling, which was calculated again with the walls' scattering added to the modes' widths. Of the heat in those grains, tunnelling aside, half is carried below 58 cm⁻¹ and nine tenths below 341, and the lowest three branches carry 34%. Tunnelling isn't calculated again for the mean values without four-phonon scattering and with one isotope of each element, but is held at 0.43 W/(m K).", "By the fitted force constants, the lowest optical mode at Γ is 28 cm⁻¹, with 98% of its kinetic energy on Ba; and the lowest mode of the waves that double the cell, at X, is 35 cm⁻¹, moving the atoms mostly across the wavevector, with 100% of its kinetic energy on Ba. Under 40 cm⁻¹ the fit can be off by tens of cm⁻¹, and can hide a weak instability. A mode can be low because its atoms are heavy, so these shares needn't show which atom is held most loosely.", "At 600 K its phonons are strongly damped. Heat then also shifts their frequencies, which is left out, and can change the value by a third or more.", "A separate calculation of its harmonic spectrum, by frozen waves, found no imaginary mode at its own wavevectors."]}, "run_times": {"this_property": ["Drawing of randomly displaced supercells: 1 s on 4 vCPUs (AMD EPYC).", "r²SCAN single point, 46 runs: from 12 s (60 atoms, 2 k-points) to 89 s (75 atoms, 2 k-points) on 4 vCPUs, summing to 24 min.", "r²SCAN DFPT permittivity and Born charges with their ground state (15 atoms, 4×4×4 k-mesh, 4×4×4 k-mesh for the field's response in a reduced basis, 8×8×8 k-mesh for the sum of the electric susceptibility): 74 s on 16 vCPUs (AMD EPYC).", "phono3py and FourPhonon, phonon Boltzmann transport with three-phonon scattering and randomly sampled four-phonon processes, after a fit of force constants to given forces (15 atoms, 729 three-phonon q-points): 98 s on 16 vCPUs (AMD EPYC).", "Together these used 2.3 vCPU-hours."]}}